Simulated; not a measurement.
{"material": "CaPb", "space_group": "P4/mmm (123)", "method": "Plane-wave PAW DFT in our DFT code, on a perfect, fully ordered crystal, which may really be disordered, or stable only at another pressure or temperature. The main method, r²SCAN, relaxed it at 0 K within its space group, and searched its primitive cell for a lower electronic or magnetic state. Its Fermi surface is in r²SCAN, PBEsol, LAK (the meta-GGA of Lebeda, Aschebrock and Kümmel), HSE06 and r²SCAN with spin–orbit coupling, all from that structure and any moments, with no further search. Spin–orbit coupling is left out unless it's named. The interpolated bands were cut into sheets at a row of energies, for a thermal mean at 295 K, and Chambers's formula was summed over the electrons' semiclassical orbits on them, without magnetic breakdown. Except in any section on phonons, the scattering isn't calculated. Every state is assumed to have either the same mean free path λ or the same relaxation time, whose size then cancels from the weak-field Hall coefficient.", "definitions": "The Hall tensor R is that of E = (R B) × J, and is negative for electrons. Its mean is a third of its trace. The Hall density is 1/|eR|, from that mean, and counts the carriers only for a single round pocket. ρλ is the resistivity times an equal path, and its mean is that of the mean conductivity. The Hall mobility is the size of the mean R over the mean resistivity, so in an anisotropic metal it mixes directions. It's left out where the anisotropy is extreme, or puts it above the mobility for every choice of axes. The ballistic conductance is per area of the named plane. x lies along a, y in the plane of a and b, and z at right angles to both.", "tests": "Our tests, as shares of a Hall tensor's largest component (or of 0.5e-10 m³/C, if that is more), for assumed scattering: in the main method, finer meshes and sheets moved about 4,000 metals' tensors at 0 K by a median 0.3%, about one in 100 by over 10%, and the worst by 56%. Our own sum over the triangles stands in for the orbits where the usual sheets failed, where ρλ differs over tenfold between directions, or where the tensors at 0 and 295 K lie very far apart. In PBEsol, VASP with BoltzTraP2 repeated 131 cells of up to 8 atoms within a median 2.5% for equal paths and 5% for equal times, though a tenth were over about 20% off, and the worst 73%. The finer settings moved the mean transverse magnetoresistance at 100 T nm by a median 0.3% of itself and up to 20%, where it's over 0.001%. HSE06's k-mesh is twice as coarse as the others', and neither it nor the phonons' meshes were tested.", "lab_check": "Our Hall coefficients missed their lab check, which was fixed beforehand for equal paths. In 15 nonmagnetic compounds at room temperature, two of them silicides and none an aluminide, the main method's differed from the measured ones by a median 59%, with one sign wrong, and 5 of 14 elements' signs were wrong too. For equal times the compounds' differed by 57%, with no sign wrong. With the phonons' own scattering they differed by 39%, with no sign wrong, in the 14 that gave a value. Most of the measurements are of films or were read off figures, and three doubtful ones were left out. Other studies of three of our worst misses, which we looked for only afterwards, differ from those used by up to tenfold and lie nearer to ours, so these figures may overstate our errors up to twofold.", "series": ["The Ca–Pb system: Hall coefficients"], "doubts": ["Some of these results are doubtful; see the notes after them."], "with_the_phonons'_scattering": {"method": "The linearised Boltzmann equation was solved at 295 K, at each functional's own 0 K lattice and without spin–orbit coupling, with harmonic phonons and their couplings from density-functional perturbation theory. It leaves out thermal expansion, anharmonicity, defects and all other scattering. The mean free path is ρλ over the resistivity, averaged over three axes.", "doubts": ["Some of these results are doubtful; see the notes after them."], "by_method": {"PBEsol": {"Hall_coefficient_1e-10_m3_C": {"field along a": 0.43, "field along c": -0.528, "mean": 0.111}, "resistivity_uohm_cm": {"along a": 12.4, "along c": 38.1, "mean": 16.0}, "mean_free_path_nm": 9.13, "Hall_mobility_cm2_V_s": 0.69, "cell_lengths_A": [3.544, 3.544, 4.555]}}, "no_result": {"r²SCAN": "Its harmonic phonons have imaginary modes, of up to 2.1i meV, beside which the scattering has no converged value.", "RPBE": "Its harmonic phonons have imaginary modes, of up to 0.54i meV, beside which the scattering has no converged value."}, "the_resistivity's_lab_check": "This method missed its lab check. At room temperature the main method differed from the measured phonon-limited resistivities of 10 compounds by a factor of 1.6 on average (7 too low). Studies of one compound can differ by 70%. It differed from 16 less certain values, most of which include defects' resistance, by a factor of 1.9 on average (15 too low).", "notes_on_the_results": {"doubts": ["In PBEsol the program warned that its phonons hadn't converged with their meshes."]}}, "Hall_coefficient_at_295_K_for_assumed_scattering_1e-10_m3_C": {"r²SCAN": {"equal_mean_free_paths": {"field along a": 2.66, "field along c": -1.01, "mean": 1.44}, "equal_relaxation_times": {"field along a": 0.184, "field along c": -0.525, "mean": -0.053}}, "PBEsol": {"equal_mean_free_paths": {"field along a": 2.72, "field along c": -0.965, "mean": 1.49}, "equal_relaxation_times": {"field along a": 0.161, "field along c": -0.464, "mean": -0.047}}, "LAK": {"equal_mean_free_paths": {"field along a": 2.64, "field along c": -0.919, "mean": 1.46}, "equal_relaxation_times": {"field along a": 0.184, "field along c": -0.577, "mean": -0.07}}, "HSE06": {"equal_mean_free_paths": {"field along a": 2.74, "field along c": -0.858, "mean": 1.54}, "equal_relaxation_times": {"field along a": 0.464, "field along c": -0.407, "mean": 0.174}}, "r²SCAN with spin–orbit coupling": {"equal_mean_free_paths": {"field along a": -4.2, "field along c": -1.39, "mean": -3.27}, "equal_relaxation_times": {"field along a": -2.91, "field along c": -0.864, "mean": -2.23}}}, "its_mean_for_equal_paths": {"sign": "The methods disagree on its sign.", "range_across_methods_1e-10_m3_C": 4.81, "as_percent_of_their_mean_size": 260.0, "equal_times_give_the_opposite_sign_in": ["r²SCAN", "LAK"]}, "from_that_mean": {"PBEsol": {"sign": "as of holes", "Hall_density_1e22_per_cm3": 4.19, "Hall_density_per_atom": 1.23, "Hall_mobility_for_each_nm_of_path_cm2_V_s": 1.03}, "HSE06": {"sign": "as of holes", "Hall_density_1e22_per_cm3": 4.05, "Hall_density_per_atom": 1.19, "Hall_mobility_for_each_nm_of_path_cm2_V_s": 1.07}}, "by_band_in_r²SCAN_for_equal_paths": {"about": "The bands near the Fermi level, upwards in energy, but for those with next to no part. Two that a screw axis sticks together on a face of the zone count as one.", "bands": [{"percent_of_the_conductivity": 44.0, "part_of_the_mean_Hall_coefficient_1e-10_m3_C": 3.51}, {"percent_of_the_conductivity": 56.0, "part_of_the_mean_Hall_coefficient_1e-10_m3_C": -2.07}]}, "magnetoresistance": {"about": "The rise of the resistivity in a field, in % and to no finer than 0.001, for equal paths. It depends only on the field times the path. A mean is over fields and currents along x, y and z. These values have no lab check.", "transverse_mean": {"r²SCAN": {"100 T nm": 1.3, "1000 T nm": 28.0}, "PBEsol": {"100 T nm": 1.3, "1000 T nm": 30.0}, "LAK": {"100 T nm": 1.3, "1000 T nm": 29.0}, "HSE06": {"100 T nm": 1.3, "1000 T nm": 29.0}, "r²SCAN with spin–orbit coupling": {"100 T nm": 0.64, "1000 T nm": 21.0}}, "longitudinal_mean": {"r²SCAN": {"100 T nm": 0.38, "1000 T nm": 10.0}, "PBEsol": {"100 T nm": 0.39, "1000 T nm": 10.0}, "LAK": {"100 T nm": 0.37, "1000 T nm": 10.0}, "HSE06": {"100 T nm": 0.38, "1000 T nm": 9.4}, "r²SCAN with spin–orbit coupling": {"100 T nm": 0.22, "1000 T nm": 8.7}}, "in_r²SCAN_at_100_T_nm": {"field along x": {"current along x": 0.22, "current along y": 0.76, "current along z": 1.2}, "field along y": {"current along x": 0.76, "current along y": 0.22, "current along z": 1.2}, "field along z": {"current along x": 1.9, "current along y": 1.9, "current along z": 0.7}}}, "Fermi_surface": {"r²SCAN": {"rho_lambda_1e-16_ohm_m2": {"along a": 11.2, "along c": 39.3, "mean": 14.7}, "mean_speed_1e5_m_s": 12.3, "ballistic_conductance_1e15_S_m2": {"(001)": 0.212, "(100)": 0.542, "(110)": 0.633, "(101)": 0.478, "(111)": 0.589}}, "PBEsol": {"rho_lambda_1e-16_ohm_m2": {"along a": 11.1, "along c": 35.6, "mean": 14.4}, "mean_speed_1e5_m_s": 11.3, "ballistic_conductance_1e15_S_m2": {"(001)": 0.234, "(100)": 0.55, "(110)": 0.641, "(101)": 0.49, "(111)": 0.597}}, "LAK": {"rho_lambda_1e-16_ohm_m2": {"along a": 11.2, "along c": 35.5, "mean": 14.5}, "mean_speed_1e5_m_s": 12.4, "ballistic_conductance_1e15_S_m2": {"(001)": 0.23, "(100)": 0.543, "(110)": 0.636, "(101)": 0.485, "(111)": 0.594}}, "HSE06": {"rho_lambda_1e-16_ohm_m2": {"along a": 10.9, "along c": 38.6, "mean": 14.4}, "mean_speed_1e5_m_s": 13.6, "ballistic_conductance_1e15_S_m2": {"(001)": 0.216, "(100)": 0.557, "(110)": 0.648, "(101)": 0.489, "(111)": 0.602}}, "r²SCAN with spin–orbit coupling": {"rho_lambda_1e-16_ohm_m2": {"along a": 13.3, "along c": 44.1, "mean": 17.3}, "mean_speed_1e5_m_s": 11.0, "ballistic_conductance_1e15_S_m2": {"(001)": 0.188, "(100)": 0.451, "(110)": 0.534, "(101)": 0.402, "(111)": 0.498}}}, "at_0_K": {"Hall_coefficient_1e-10_m3_C": {"r²SCAN": {"equal_mean_free_paths": {"field along a": 2.7, "field along c": -1.01, "mean": 1.46}, "equal_relaxation_times": {"field along a": 0.197, "field along c": -0.526, "mean": -0.044}}}, "largest_change_of_a_component_with_finer_meshes_and_sheets_in_r²SCAN": {"equal_mean_free_paths": {"1e-10_m3_C": 0.004, "percent_of_the_largest_component": 0.1}, "equal_relaxation_times": {"1e-10_m3_C": 0.005, "percent_of_the_largest_component": 0.9}}}, "copper_calculated_likewise": {"Hall_coefficient_at_295_K_1e-10_m3_C": {"with_the_phonons'_scattering": {"r²SCAN": -0.399, "PBEsol": -0.389, "RPBE": -0.477}, "equal_mean_free_paths": {"r²SCAN": -0.357, "PBEsol": -0.358, "LAK": -0.35, "HSE06": -0.375}, "equal_relaxation_times": {"r²SCAN": -0.452, "PBEsol": -0.453, "LAK": -0.444, "HSE06": -0.472}}, "transverse_magnetoresistance_at_100_T_nm_percent": {"r²SCAN": 0.027, "PBEsol": 0.027, "LAK": 0.027, "HSE06": 0.028}}, "structure_in_r²SCAN": {"conventional_cell": {"lengths_A": [3.5796, 3.5796, 4.595], "angles_deg": [90.0, 90.0, 90.0]}, "primitive_vectors_A": [[3.5796, 0.0, 0.0], [0.0, 3.5796, 0.0], [0.0, 0.0, 4.595]], "fractional_sites": [["Ca", 0.0, 0.0, 0.0], ["Pb", 0.5, 0.5, 0.5]]}, "notes_on_the_results": {"doubts": ["Its lattice has imaginary harmonic phonons at 295 K in r²SCAN and RPBE, of up to 2.1i meV. Whether the real crystal keeps this structure wasn't calculated. In r²SCAN and RPBE the program warned that its phonons hadn't converged with their meshes.", "The mean Hall coefficient's sign depends on the scattering: r²SCAN's for equal paths is the opposite of that for equal times, and so may be wrong.", "In r²SCAN its ρλ differs 3.5-fold between directions, so a polycrystal's Hall coefficient can lie far from this mean."]}, "run_times": ["r²SCAN relaxation of the crystal, with a search for lower electronic states, in our DFT code (2 atoms): 24 s on 32 vCPUs (AMD EPYC 9755).", "r²SCAN Fermi sheets at 295 K, with their orbits in a magnetic field, in our DFT code (2 atoms): 145 s on 16 vCPUs (AMD EPYC).", "r²SCAN Fermi sheets at 0 K, with their orbits in a magnetic field, in our DFT code, 2 runs (2 atoms): 11 to 45 s each on 16 vCPUs (AMD EPYC, Intel Xeon).", "PBEsol Fermi sheets at 295 K, with their orbits in a magnetic field, in our DFT code (2 atoms): 133 s on 16 vCPUs (Intel Xeon).", "LAK Fermi sheets at 295 K, with their orbits in a magnetic field, in our DFT code (2 atoms): 89 s on 16 vCPUs (Intel Xeon).", "HSE06 Fermi sheets at 295 K, with their orbits in a magnetic field, in our DFT code (2 atoms): 109 s on 16 vCPUs (Intel Xeon).", "r²SCAN with spin–orbit coupling Fermi sheets at 295 K, with their orbits in a magnetic field, in our DFT code (2 atoms): 65 s on 16 vCPUs (Intel Xeon).", "r²SCAN phonons and their Hall coefficient, in our DFT code (2 atoms): 194 s on 32 vCPUs (AMD EPYC).", "PBEsol relaxation of the crystal, with a search for lower electronic states, in our DFT code (2 atoms): 16 s on 32 vCPUs (AMD EPYC).", "PBEsol phonons and their Hall coefficient, in our DFT code (2 atoms): 356 s on 32 vCPUs (Intel Xeon).", "RPBE relaxation of the crystal, with a search for lower electronic states, in our DFT code (2 atoms): 26 s on 32 vCPUs (Intel Xeon).", "RPBE phonons and their Hall coefficient, in our DFT code (2 atoms): 182 s on 32 vCPUs (AMD EPYC)."]}